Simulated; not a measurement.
{"formula": "Cr2RuRh9", "space_group": "P4/mmm", "property": "magnetocrystalline anisotropy and orbital moments", "method": {"name": "r²SCAN with spin–orbit coupling, in the projected form, by second variation, summed by tetrahedra", "program": "dft", "known_error": "On 20 ferromagnetic metals in our tests, given their measured structures and orders, it had the measured easy direction for 16 and the anisotropy constant within a factor of two for 10, but another order can reverse its sign. r²SCAN has no unique form for spins that can tilt. On 60 random magnets with small cells, in the DFT code but with smearing, older PAW data and coarser k-meshes, the spin–orbit part in its multicollinear form, which we trust less, differed from the projected form's by a median of 21%, and had the other sign for 6. In the projected form, second variation came within 10% of self-consistent runs for 56 of the 58 of those that had both."}, "notes": ["The anisotropy is for 0 K, and includes the dipolar energy. We haven't tested the orbital moments against measurements.", "An element's sites are numbered as they come in the structure.", "The remaining notes are on the crystal's structure and ground state.", "r²SCAN puts the magnetic metals Cr, Fe and Co too low in energy beside many of their compounds, so one that has been made can seem unstable, most of all where that element is among its competing phases.", "r²SCAN can give a metal moments that are too large, or that the real one lacks, and can choose the wrong order."], "caution": "Some of these results are doubtful; see the notes after them.", "structure": {"cell": {"a": 3.787, "c": 11.388}, "sites": [["Cr", "2g", 0, 0, 0.3374], ["Ru", "1a", 0, 0, 0], ["Rh", "1c", 0.5, 0.5, 0], ["Rh", "2e", 0, 0.5, 0.5], ["Rh", "2h", 0.5, 0.5, 0.3324], ["Rh", "4i", 0, 0.5, 0.1655]], "relaxed_in": "r²SCAN", "starting_structure": "a calculated one from the Alexandria database"}, "values": {"anisotropy_constant_MJ_per_m3": -0.095, "anisotropy_energy_meV_per_magnetic_atom": -0.048, "easy_plane_at_right_angles_to": "c", "direction_is_clear_of_the_k_point_error": true, "orbital_moments_μB": {"spins along c": {"Cr": 0.007, "Rh2": 0.04, "Rh3": 0.039, "Rh4": 0.019}, "spins along a": {"Cr": 0.006, "Rh2": 0.043, "Rh3": 0.033, "Rh4": 0.02}}}, "ground_state": {"method": "r²SCAN", "program": "dft", "energy_above_hull_meV_per_atom": 14, "magnetic_order": "antiferromagnetic"}, "notes_on_the_results": {"notes": ["In the calculated order, spins are parallel out to 7.57 Å, and opposed in all of the Cr–Cr pairs at 7.68 Å and in none at 8.43 Å. The real crystal's pattern can be another.", "Spin–orbit coupling is added to the collinear state by second variation. In r²SCAN the spin moments within atomic spheres are Cr ±2.74, Rh2 ±0.38, Rh3 ±0.32, Rh4 ±0.21 μB. The magnetic atoms are taken to be those of Cr.", "The spins lie in the plane at right angles to c. Along c they cost 0.048 meV per magnetic atom more, so K = −0.095 MJ/m³, to within about 0.041 from the k-points and how they are summed.", "In meV per magnetic atom, the energy along a less that along c is made of −0.0061 from spin–orbit coupling in second variation with smearing, −0.0164 from removing the smearing and −0.0259 from the dipolar fields between the atoms (without a sample's shape). Half the change in each element's spin–orbit energy is Cr −0.0084, Ru +0.0442, Rh −0.0292. That splits what two elements cause together equally between them, and would add up to the first part if second order were exact. Here the shares add up to +0.0066, which is far from it, so they are at best a rough guide to which element causes the anisotropy.", "Orbital moments are means over a site's atoms, projected on orthogonalised (Löwdin) atomic orbitals, in second variation, and positive where parallel to the atom's spin.", "The elements' parts nearly cancel, so second variation may be far off a self-consistent result.", "The dipolar part is summed over the spin density of the run without spin–orbit coupling. It leaves out each atom's field on itself, taking an atom to be all the points that lie nearest to it. With touching spheres as the atoms, it would be −0.0261 meV per magnetic atom, in place of −0.0259.", "In its projected form, r²SCAN sees the spin density only along the direction that is being tested, so a tilt of the spins away from that direction has no exchange field.", "By the DFT code's own check, second variation's spin–orbit part may be off even in sign, through terms of higher order in the coupling or too coarse a k-mesh.", "The finest k-mesh has 4,374 points. The directions' energies are summed on it by tetrahedra, which have no smearing but converge more slowly with the k-mesh. The density, the spin and orbital moments and the elements' shares have a Gaussian smearing of 0.1 eV. The PAW data and the cutoff, of 528 eV, are the defaults of the DFT code."]}, "run_times": {"this_property": ["r²SCAN single point (24 atoms, 162 k-points, spin-polarised): 53 s on 8 vCPUs (Intel Xeon).", "NumPy and SciPy, dipolar sum over the spin density: 14 s on 8 vCPUs (Intel Xeon).", "r²SCAN single point with force-theorem magnetic anisotropy, continued from the converged state, 3 runs (24 atoms, 162 k-points, spin-polarised): from 3.6 min to 24 min (4,374-point k-mesh for the non-self-consistent bands) on 8 vCPUs (Intel Xeon), summing to 38 min.", "Together these used 5.2 vCPU-hours."]}}